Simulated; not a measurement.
{"formula": "Pa(SeO3)2F", "space_group": "C2/c", "property": "electric field gradients and quadrupole couplings", "method": {"name": "r²SCAN", "program": "dft", "known_error": "In our tests on 74 crystals, 83 quadrupole couplings of various elements lay typically 10% from the measured ones, and within 25% four times in five, though small ones can be far off."}, "notes": ["The gradients are for atoms at rest. Vzz is the tensor's principal value of largest size. A coupling is the size of eQVzz/h, for the isotope's tabulated quadrupole moment Q (Stone, IAEA, INDC(NDS)-0833, 2021). A site's number counts its element's sites in the structure's order. The gradients are calculated with harder PAW data than usual, which can change the gradients at elements other than Pa by about a tenth.", "Spin–orbit coupling is left out, which can move the gradients at and beside Pa. In our tests it moved some heavy elements' by next to nothing, and Bi's in Bi₂Se₃ by over half.", "The remaining notes are on the crystal's structure and ground state.", "Few compounds of Pa have been made, so a missing competing phase is likelier than usual.", "Where empty 5f levels set the gap, that in r²SCAN can be far narrower than a hybrid functional's, and we haven't tested it against measurement.", "With spin–orbit coupling a gap in r²SCAN is usually too narrow, so it needn't be nearer the real one than the gap without."], "values": {"sites": {"Pa": {"Vzz_1e21_V_per_m2": -17.1, "asymmetry": 0.43, "Vzz_axis": "along b (towards a neighbouring F)"}, "Se": {"Vzz_1e21_V_per_m2": -35.4, "asymmetry": 0.25}, "O1": {"Vzz_1e21_V_per_m2": 13.6, "asymmetry": 0.06, "isotope": "17O", "quadrupole_coupling_size_MHz": 8.42, "highest_NQR_line_MHz": 2.52}, "O2": {"Vzz_1e21_V_per_m2": 13.7, "asymmetry": 0.14, "isotope": "17O", "quadrupole_coupling_size_MHz": 8.51, "highest_NQR_line_MHz": 2.54}, "O3": {"Vzz_1e21_V_per_m2": 13.3, "asymmetry": 0.09, "isotope": "17O", "quadrupole_coupling_size_MHz": 8.26, "highest_NQR_line_MHz": 2.47}, "F": {"Vzz_1e21_V_per_m2": 4.16, "asymmetry": 0.52}}}, "structure": {"cell": {"a": 11.95, "b": 7.071, "c": 8.765, "beta": 117.87}, "sites": [["Pa", "4e", 0, 0.2356, 0.25], ["Se", "8f", 0.1823, 0.3043, 0.7398], ["O", "8f", 0.0923, 0.2429, 0.5251], ["O", "8f", 0.1142, 0.4851, 0.2406], ["O", "8f", 0.1861, 0.1171, 0.2649], ["F", "4e", 0, 0.9342, 0.25]], "relaxed_in": "r²SCAN", "starting_structure": "a calculated one from the Alexandria database"}, "ground_state": {"method": "r²SCAN", "program": "dft", "energy_above_hull_meV_per_atom": 0, "magnetic_order": "none"}, "run_times": {"this_property": ["r²SCAN single point with electric field gradients (20 atoms, 144 k-points, 800 eV cutoff): 17 s on 16 vCPUs (AMD EPYC)."]}}